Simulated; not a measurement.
{"formula": "Pr4O4(AsO4)Br", "space_group": "P4_2/m", "property": "refractive index and optical absorption", "method": {"name": "r²SCAN by independent particles, moved to HSE06's gap, without excitons, local fields, phonons or spin–orbit coupling", "program": "our DFT code", "known_error": "We have no test with 4f electrons held in the core, and in our tests on 54 other crystals with direct gaps over 1.2 eV, it missed the refractive index measured below the gap by 3% on average."}, "notes": ["The 4f electrons of Pr are held in the core, so every transition from or to them is missing, and the real crystal can absorb light below these onsets.", "The remaining notes are on the crystal's structure and ground state.", "Pr is calculated as trivalent, with its 4f electrons held in the core, so their moment and levels are left out. Its PAW file is pslibrary's, regenerated with an added f projector that was set by agreement with VASP.", "Pr's filled 4f level can really lie above the anions' bands, and narrow the gap greatly.", "The gap in r²SCAN is usually too narrow, unless a real 4f level lies inside it."], "values": {"refractive_index_at_long_wavelengths": 1.93, "electronic_permittivity": 3.74, "refractive_index_at_589_nm": 1.97, "refractive_index_at_589_nm_by_polarisation": {"across c": 1.98, "along c": 1.94}, "birefringence_at_long_wavelengths": 0.038, "birefringence_at_589_nm": 0.041, "abbe_number": 41, "onset_of_direct_absorption_at_1_per_μm_eV": 5.65, "onset_above_band_gap_eV": 0.1, "onset_of_direct_absorption_at_10_per_μm_eV": 6.37, "direct_absorption_at_589_nm_per_μm": 0, "efficiency_of_an_ideal_solar_cell_0.5_μm_thick_by_direct_absorption_percent": 0.0}, "structure": {"cell": {"a": 8.402, "c": 13.361}, "sites": [["Pr", "8k", 0.013, 0.2438, 0.1669], ["Pr", "8k", 0.2437, 0.5166, 0.3316], ["As", "4j", 0.2526, 0.9558, 0], ["O", "2e", 0, 0, 0.25], ["O", "2f", 0.5, 0.5, 0.25], ["O", "4i", 0, 0.5, 0.238], ["O", "4j", 0.0882, 0.8368, 0], ["O", "4j", 0.4163, 0.8361, 0], ["O", "8k", 0.0682, 0.7476, 0.396], ["O", "8k", 0.2488, 0.2555, 0.2694], ["Br", "4j", 0.2524, 0.4412, 0]], "relaxed_in": "r²SCAN", "starting_structure": "a calculated one from the Materials Project"}, "ground_state": {"method": "r²SCAN", "program": "our DFT code", "energy_above_hull_meV_per_atom": 0, "magnetic_order_without_4f_moments": "none"}, "notes_on_the_results": {"notes": ["Every transition is moved up by 0.84 eV, which makes the least direct gap 5.61 eV, as in HSE06. The band gap in HSE06 is 5.56 eV, and without phonons nothing is absorbed between the two.", "The transition across r²SCAN's least direct gap, at Γ, is allowed: its Kane energy 2|p|²/m is 2.95 eV, as a mean over polarisations (4.4 across c and 0.00 along c). That is summed over the 2 transitions within about 0.03 eV of the lowest.", "Some polarisation reaches 1 per μm at 5.63 eV, and at 5.93 eV all of them do, a spread of 0.30 eV. By axis, it is first reached at 5.63 eV across c and 5.93 eV along c.", "Up to 13 eV, the mean ε₂, smoothed by 0.1 eV, has a peak of 6.5 at 10.1 eV.", "The onsets share the error of HSE06's gap. In our tests on crystals other than halides to which it gave 4 to 6 eV, HSE06 missed 14 measured band gaps by 0.4 eV on average, nearly always too narrow, and 28 edges of absorption by as much, either way."]}, "run_times": {"this_property": ["Our DFT code, HSE06 single point with band energies (56 atoms, 8 k-points, bands at 3 k-points): 7.3 min on 32 vCPUs (Intel Xeon).", "Our DFT code, r²SCAN single point with independent-particle optics, 2 runs (56 atoms, 36 k-points): 84 s (1 k-point for the optics, 195 empty bands) and 29 min (269 empty bands, k·p interpolation between the k-points) on 16 vCPUs (Intel Xeon).", "Together these used 12 vCPU-hours."]}}